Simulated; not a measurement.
{"material": "Sc(0001) on C-ended Ti₃AlC(001) (antiperovskite structure)", "family": "metal films on conducting carbides and nitrides", "design": {"metal": "Sc(0001)", "substrate": "Ti3AlC(001):C"}, "interface": "Sc(0001) on C-ended Ti₃AlC(001) (antiperovskite structure)", "metal_structure": "hcp", "model": "A clean film on a clean face, at 0 K. It is strained to a common cell with at least six of its atoms to a layer, and never to a smaller one or a multiple of that, even where the two lattices match, so it usually meets the face at many different sites. The work of adhesion is the work to part them, or twice the metal's surface energy if that is less. The contact angle follows from it by the Young–Dupré equation.", "method": "r²SCAN+rVV10 with PAW at 450 eV, in the DFT code. The learned potential PET-MAD searched for the face's reconstruction and the film's placing, and DFT relaxed the lowest that it found, with the ceramic's lower half held and the film's outer layers rigid. There is no dipole correction. Each material's crystal and surface energy, and an insulator's band edges, were calculated once beforehand, and aren't among this design's timed runs.", "check_against_measurements": {"summary": "The work of adhesion was compared with published wetting, mostly read at second hand (Samsonov 1980, Xiao 1996, Nicholas 1998, Frage 2002, and others). Nearly all is of liquid drops, whose works were divided by 0.78, the median ratio of the liquids' measured tensions to the calculated surface energies. Only six pairs on these crystals were scored, too few for a verdict. Changes between Ag, Cu, Co and Ni on TiN were 0.89 J/m² off, against 1.68 for predicting none. The one change of substrate was 2.7 J/m² off, against a single doubtful angle for Co on ZrN, so the least change is supported only for a change of metal. On TiN and TiC, Ag, Cu, Co and Sn came out 0.5 to 1.2 J/m² too high. Pairs that reacted in the laboratory or were disputed were left out, though some are allowed here, such as Co on TiC. The angle was not scored, and the height is unchecked. Those six are all on the rock salt structure. Two that were found later, Cu on Mo₂C and Ag on Ti₂SnC, were missed by 0.1 and 0.2 J/m². The second was calculated to wet fully, so its value is just twice silver's surface energy. The other structures are unchecked, as are films of Sb, Bi and compounds.", "properties": {"work of adhesion": {"bar": "missed, with an error in a change of 1.30 J/m² where at most 0.45 was allowed, on 4 independent changes where 8 were needed", "least_change_taken_as_resolved": "1.5 J/m²"}}}, "warnings": ["This face's ending names its highest atoms, or an ionic crystal's highest cation, which needn't make up its whole outer plane."], "work_of_adhesion_J_per_m2": 3.0, "work_to_part_J_per_m2": 3.31, "work_to_part_before_sides_relax_J_per_m2": 3.49, "work_to_part_by_PET_MAD_J_per_m2": 3.09, "given_back_as_sides_relax_J_per_m2": {"film": 0.11, "ceramic": 0.07}, "contact_angle_degrees": 0, "metal_surface_energy_J_per_m2": 1.5, "ceramic_surface_energy_mean_of_both_faces_J_per_m2": 2.25, "first_layer_above_highest_ceramic_atom_angstrom": 2.09, "first_layer_to_nearest_ceramic_atom": {"Sc–Ti": {"least_angstrom": 2.89, "mean_angstrom": 3.0, "film_atoms": 9, "film_atoms_near_the_least": 9, "near_means_within_angstrom": 0.35}, "Sc–Al": {"least_angstrom": 4.54, "mean_angstrom": 4.8, "film_atoms": 9, "film_atoms_near_the_least": 6, "near_means_within_angstrom": 0.35}, "Sc–C": {"least_angstrom": 2.22, "mean_angstrom": 2.76, "film_atoms": 9, "film_atoms_near_the_least": 5, "near_means_within_angstrom": 0.35}}, "in_the_top_angstrom_of_a_cell_of_the_bare_face": "1 C and 2 Ti", "area_angstrom2": 86.5, "film_principal_strains": [0.0235, -0.0151], "angle_as_laid_between_film_shortest_in_plane_bond_and_face_shortest_repeat_degrees": 15.9, "k_mesh": [5, 2, 1], "crystals": ["Ti₃AlC is indexed in Pm-3m, with a = 4.160 Å, as DFT relaxed it. It started from the Materials Project's entry mp-3271, which PET-MAD relaxed first."], "structure_relaxed_by_PET_MAD": {"cell_angstrom": [[4.16, 4.16, 0.0], [-8.321, 12.481, 0.0], [0.0, 0.0, 27.475]], "elements": ["Ti", "Ti", "Ti", "Ti", "Ti", "Al", "Al", "Al", "Al", "Al", "Ti", "Ti", "Ti", "Ti", "Ti", "Ti", "Ti", "Ti", "Ti", "Ti", "C", "C", "C", "C", "C", "Ti", "Ti", "Ti", "Ti", "Ti", "Al", "Al", "Al", "Al", "Al", "Ti", "Ti", "Ti", "Ti", "Ti", "Ti", "Ti", "Ti", "Ti", "Ti", "C", "C", "C", "C", "C", "Sc", "Sc", "Sc", "Sc", "Sc", "Sc", "Sc", "Sc", "Sc", "Sc", "Sc", "Sc", "Sc", "Sc", "Sc", "Sc", "Sc", "Sc", "Sc", "Sc", "Sc", "Sc", "Sc", "Sc", "Sc", "Sc", "Sc", "Sc", "Sc", "Sc", "Sc", "Sc", "Sc", "Sc", "Sc", "Sc"], "positions_angstrom": [[-2.081, 10.401, 5.5], [-6.241, 10.401, 5.5], [2.08, 2.08, 5.5], [2.08, 6.24, 5.5], [-2.081, 6.24, 5.5], [-4.16, 8.321, 5.611], [-4.16, 12.481, 5.611], [-0.0, 0.0, 5.611], [-0.0, 4.16, 5.611], [-0.0, 8.321, 5.611], [-2.08, 8.321, 7.549], [-2.08, 12.481, 7.549], [-6.241, 12.481, 7.549], [2.08, 4.16, 7.549], [-2.08, 4.16, 7.549], [-4.16, 10.401, 7.549], [-4.16, 14.561, 7.549], [0.0, 2.08, 7.549], [-0.0, 6.24, 7.549], [-4.16, 6.24, 7.549], [-2.08, 10.401, 7.549], [-6.241, 10.401, 7.549], [2.08, 2.08, 7.549], [2.08, 6.24, 7.549], [-2.08, 6.24, 7.549], [-2.086, 10.416, 9.663], [-6.232, 10.396, 9.614], [2.064, 2.097, 9.635], [2.105, 6.221, 9.65], [-2.078, 6.248, 9.6], [-4.158, 8.335, 9.616], [-4.155, 12.472, 9.644], [-0.017, 0.012, 9.646], [0.013, 4.154, 9.633], [-0.009, 8.327, 9.64], [-2.106, 8.318, 11.632], [-2.005, 12.49, 11.651], [-6.308, 12.48, 11.607], [2.115, 4.157, 11.718], [-2.085, 4.185, 11.581], [-4.17, 10.41, 11.671], [-4.151, 14.511, 11.603], [-0.004, 2.146, 11.715], [-0.012, 6.196, 11.606], [0.014, 10.428, 11.602], [-2.077, 10.409, 12.017], [-6.249, 10.412, 11.746], [-6.227, 14.55, 11.795], [2.065, 6.261, 11.869], [-2.078, 6.25, 11.716], [-0.009, 12.614, 14.162], [-1.06, 9.47, 14.106], [2.2, 10.371, 13.958], [-2.253, 14.821, 13.982], [-3.34, 11.759, 14.141], [-4.569, 17.135, 14.206], [-1.644, 18.343, 14.009], [-6.847, 19.407, 14.04], [-3.863, 20.607, 14.196], [-0.486, 14.52, 16.787], [-1.441, 11.29, 16.78], [1.819, 12.215, 16.782], [-2.781, 16.825, 16.782], [-3.745, 13.635, 16.745], [-5.111, 19.127, 16.796], [-6.064, 15.927, 16.802], [0.912, 8.989, 16.732], [-4.205, 22.405, 16.783], [-0.053, 12.661, 19.383], [-0.977, 9.425, 19.383], [2.259, 10.349, 19.383], [-2.364, 14.972, 19.383], [-3.288, 11.736, 19.383], [-4.675, 17.283, 19.383], [-1.439, 18.208, 19.383], [-6.987, 19.594, 19.383], [-3.751, 20.519, 19.383], [-0.515, 14.51, 21.975], [-1.44, 11.274, 21.975], [1.796, 12.198, 21.975], [-2.826, 16.821, 21.975], [-3.751, 13.585, 21.975], [-5.138, 19.132, 21.975], [-6.062, 15.896, 21.975], [0.872, 8.962, 21.975], [-4.213, 22.368, 21.975]]}, "structure_relaxed_by_DFT": {"cell_angstrom": [[4.16, 4.16, 0.0], [-8.321, 12.481, 0.0], [0.0, 0.0, 27.475]], "elements": ["Ti", "Ti", "Ti", "Ti", "Ti", "Al", "Al", "Al", "Al", "Al", "Ti", "Ti", "Ti", "Ti", "Ti", "Ti", "Ti", "Ti", "Ti", "Ti", "C", "C", "C", "C", "C", "Ti", "Ti", "Ti", "Ti", "Ti", "Al", "Al", "Al", "Al", "Al", "Ti", "Ti", "Ti", "Ti", "Ti", "Ti", "Ti", "Ti", "Ti", "Ti", "C", "C", "C", "C", "C", "Sc", "Sc", "Sc", "Sc", "Sc", "Sc", "Sc", "Sc", "Sc", "Sc", "Sc", "Sc", "Sc", "Sc", "Sc", "Sc", "Sc", "Sc", "Sc", "Sc", "Sc", "Sc", "Sc", "Sc", "Sc", "Sc", "Sc", "Sc", "Sc", "Sc", "Sc", "Sc", "Sc", "Sc", "Sc", "Sc"], "positions_angstrom": [[-2.081, 10.401, 5.5], [-6.241, 10.401, 5.5], [2.08, 2.08, 5.5], [2.08, 6.24, 5.5], [-2.081, 6.24, 5.5], [-4.16, 8.321, 5.611], [-4.16, 12.481, 5.611], [-0.0, 0.0, 5.611], [-0.0, 4.16, 5.611], [-0.0, 8.321, 5.611], [-2.08, 8.321, 7.549], [-2.08, 12.481, 7.549], [-6.241, 12.481, 7.549], [2.08, 4.16, 7.549], [-2.08, 4.16, 7.549], [-4.16, 10.401, 7.549], [-4.16, 14.561, 7.549], [0.0, 2.08, 7.549], [0.0, 6.24, 7.549], [-4.16, 6.24, 7.549], [-2.08, 10.401, 7.549], [-6.241, 10.401, 7.549], [2.08, 2.08, 7.549], [2.08, 6.24, 7.549], [-2.08, 6.24, 7.549], [-2.09, 10.413, 9.646], [-6.247, 10.403, 9.606], [2.084, 2.07, 9.615], [2.095, 6.224, 9.631], [-2.071, 6.226, 9.588], [-4.165, 8.331, 9.608], [-4.155, 12.47, 9.625], [-0.011, 0.004, 9.623], [0.021, 4.139, 9.611], [-0.001, 8.31, 9.601], [-2.113, 8.306, 11.569], [-2.0, 12.465, 11.65], [-6.279, 12.47, 11.595], [2.098, 4.151, 11.682], [-2.084, 4.167, 11.546], [-4.151, 10.389, 11.658], [-4.15, 14.515, 11.596], [-0.002, 2.132, 11.684], [-0.006, 6.2, 11.567], [0.015, 10.396, 11.533], [-2.067, 10.381, 11.971], [-6.241, 10.402, 11.752], [-6.225, 14.541, 11.788], [2.07, 6.245, 11.883], [-2.067, 6.237, 11.724], [-0.038, 12.61, 14.144], [-1.127, 9.503, 14.037], [2.205, 10.4, 13.943], [-2.246, 14.819, 13.979], [-3.438, 11.815, 14.136], [-4.594, 17.112, 14.164], [-1.675, 18.368, 14.001], [-6.869, 19.406, 14.021], [-3.893, 20.597, 14.164], [-0.462, 14.547, 16.733], [-1.432, 11.334, 16.736], [1.841, 12.246, 16.718], [-2.731, 16.854, 16.718], [-3.735, 13.691, 16.693], [-5.079, 19.152, 16.733], [-6.055, 15.976, 16.744], [0.933, 9.025, 16.659], [-4.192, 22.457, 16.72], [-0.054, 12.665, 19.314], [-0.979, 9.429, 19.314], [2.257, 10.354, 19.314], [-2.366, 14.977, 19.314], [-3.29, 11.741, 19.314], [-4.677, 17.288, 19.314], [-1.441, 18.212, 19.314], [-6.988, 19.599, 19.314], [-3.752, 20.524, 19.314], [-0.517, 14.514, 21.906], [-1.441, 11.278, 21.906], [1.795, 12.203, 21.906], [-2.828, 16.826, 21.906], [-3.753, 13.59, 21.906], [-5.139, 19.137, 21.906], [-6.064, 15.901, 21.906], [0.87, 8.967, 21.906], [-4.215, 22.373, 21.906]]}, "work_of_adhesion_is_capped": "The calculated work to part is larger than the metal's own work of cohesion, so the work of adhesion is the latter. The work to part is the interface's, and a margin of under about 0.1 J/m² doesn't settle which would break first.", "run_times": ["search of a film's placings with PET-MAD (86 atoms): 46 s on 16 vCPUs (AMD EPYC).", "r²SCAN+rVV10 relaxation of a slab, 5 runs (36 to 86 atoms): 34 to 190 s each on 16 vCPUs (AMD EPYC, Intel Xeon)."]}